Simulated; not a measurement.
{"formula": "NaH5P2O6", "space_group": "Cc", "property": "spin–orbit splittings at the band edges", "method": {"name": "r²SCAN with spin–orbit coupling", "program": "dft", "known_error": "In our tests on 11 semiconductors with no atom heavier than tellurium, r²SCAN's split-off energies were typically 5% under the measured ones (in Carrier and Wei, arXiv:cond-mat/0403409), while its gaps are usually too narrow, and its spin splittings have had only one test against measurement (Sakano et al., arXiv:1205.3005)."}, "notes": ["The bands, and so the gap, were made self-consistent with spin–orbit coupling, with no atom moved.", "The remaining notes are on the crystal's structure and ground state.", "The gap in r²SCAN is typically 20 to 30% too narrow, by our tests."], "structure": {"cell": {"a": 10.233, "b": 5.887, "c": 9.473, "beta": 90.87}, "sites": [["Na", "4a", 0, 0.0253, 0], ["H", "4a", 0.0168, 0.33, 0.7182], ["H", "4a", 0.1657, 0.5068, 0.9435], ["H", "4a", 0.1743, 0.1444, 0.2662], ["H", "4a", 0.3325, 0.0121, 0.0474], ["H", "4a", 0.3427, 0.3218, 0.7622], ["P", "4a", 0.1728, 0.503, 0.0905], ["P", "4a", 0.3373, -0.0054, 0.401], ["O", "4a", 0.0687, 0.3092, 0.6288], ["O", "4a", 0.1309, 0.2715, 0.1417], ["O", "4a", 0.1928, 0.0428, 0.3543], ["O", "4a", 0.3091, 0.4213, 0.6335], ["O", "4a", 0.3735, 0.2534, 0.8613], ["O", "4a", 0.4321, 0.1703, 0.352]], "relaxed_in": "r²SCAN", "starting_structure": "a calculated one from the Materials Project"}, "values": {"r²SCAN_gap_without_the_coupling_eV": 6.92, "r²SCAN_gap_with_the_coupling_eV": 6.92, "valence_top_at": "Γ", "conduction_bottom_at": "Γ", "valence_spin_splitting_meV": 0, "valence_spin_splitting_coefficient_α_eV_Å": "under 0.05", "conduction_spin_splitting_meV": 0, "conduction_spin_splitting_coefficient_α_eV_Å": "under 0.05"}, "ground_state": {"method": "r²SCAN", "program": "dft", "energy_above_hull_meV_per_atom": 7, "magnetic_order": "none"}, "notes_on_the_results": {"notes": ["Without the coupling, neither edge is a threefold level that lies clear of the other bands, so no split-off energy is given.", "Spins at the valence edge: the band's two branches lie within 1 meV of each other. Near Γ they have no splitting that is linear in k, or one with a coefficient under 0.05 eV Å.", "Spins at the conduction edge: the band's two branches lie within 1 meV of each other. Near Γ they have no splitting that is linear in k, or one with a coefficient under 0.05 eV Å."]}, "run_times": {"this_property": ["r²SCAN+SOC single point with band energies (28 atoms, 36 k-points, with a search for the band edges over many further k-points): 91 s on 16 vCPUs (Intel Xeon)."]}}